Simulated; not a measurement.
{"formula": "CdVCl4", "space_group": "C2/m", "property": "relaxed structure and formation energy", "method": {"name": "r²SCAN+U+rVV10 (U = 1 eV on V)", "program": "dft", "known_error": "On oxides and halides with a U in our tests, it missed measured formation enthalpies by 0.03 eV per atom and volumes by 2% on average. Its competing phases and elements may have used any of our builds. Put on one zero, their energies agreed within 0.13 meV per atom in nine of ten, but about one magnetic run in fifty ended in another state."}, "notes": ["A learned potential took the relaxation's first steps, and DFT finished it. No distortion of lower symmetry was looked for, except any that an order of spins or orbitals brings, so the crystal may be unstable against one.", "The hull is built from a list of measured and predicted phases of these elements, in the same method. Most of those were relaxed by a learned potential and then loosely by DFT, which in a few left the potential's cell as it was.", "The energies of the metals with a U, and of O₂, F₂ and Cl₂, each have a shift that is fitted to measured formation enthalpies.", "A label such as Cl1 counts that element's sites, in the structure's order.", "The formation energy is relative to hcp Cd, V's fitted energy and Cl₂'s fitted energy.", "Our list of phases has no other structure of this formula, so none was compared.", "Its gap is called direct or indirect in the zone of the magnetic cell, which is 4 times as large as the crystal's primitive cell and folds its bands.", "In our tests on five chlorides and bromides, the gap in r²SCAN with a U was up to 1.5 eV too narrow.", "r²SCAN+U+rVV10 can choose the wrong magnetic order, or give one to a crystal that really has none."], "structure": {"cell": {"a": 13.325, "b": 3.695, "c": 6.513, "beta": 119.75}, "sites": [["Cd", "2a", 0, 0, 0], ["V", "2d", 0, 0.5, 0.5], ["Cl", "4i", 0.1199, 0, 0.4676], ["Cl", "4i", 0.3778, 0, 0.0594]], "relaxed_in": "r²SCAN+U+rVV10 (U = 1 eV on V)", "before_relaxation": {"source": "a calculated one from the Alexandria database", "space_group": "C2/m", "cell": {"a": 13.633, "b": 3.759, "c": 6.623, "beta": 111.65}, "sites": [["Cd", "2a", 0, 0, 0], ["V", "2d", 0, 0.5, 0.5], ["Cl", "4i", 0.106, 0, 0.4329], ["Cl", "4i", 0.3896, 0, 0.1063]]}}, "values": {"formation_energy_eV_per_atom": -1.48, "energy_above_hull_meV_per_atom": 9, "band_gap_eV": 2.62, "gap_is_direct": false, "least_direct_gap_eV": 2.63, "density_g_per_cm3": 3.64, "volume_Å3_per_atom": 23.2, "magnetic_order": "antiferromagnetic", "kind_of_order_is_decided_in_this_method": true, "net_moment_μB_per_formula_unit": 0.0, "dimensions_of_bonding": 2, "is_polar": false, "nearest_neighbours_Å": {"V–Cl": 2.5, "Cd–Cl": 2.61}, "neighbours": {"Cd": "6 Cl (4 at 2.61 and 2 at 2.65 Å) [CdCl₆ octahedron, angles 84 to 96°]", "V": "6 Cl (2 at 2.50 and 4 at 2.52 Å) [VCl₆ octahedron, angles 86 to 94°]", "Cl1": "2 V at 2.52 Å and 1 Cd at 2.65 Å", "Cl2": "1 V at 2.50 Å and 2 Cd at 2.61 Å"}, "shortest_distances_of_other_pairs_Å": {"Cd–Cd": 3.69, "V–V": 3.69, "Cd–V": 3.74}, "lowest_mixture_of_other_formulas": [{"formula": "CdCl2", "space_group": "R-3m", "share_of_atoms": 0.5, "formation_energy_eV_per_atom": -1.354, "structure_is_from": "the Materials Project"}, {"formula": "VCl2", "space_group": "P-3m1", "share_of_atoms": 0.5, "formation_energy_eV_per_atom": -1.623, "structure_is_from": "the Materials Project"}], "energy_above_that_mixture_meV_per_atom": 9}, "notes_on_the_results": {"notes": ["Through its 6 Cl, Cd shares edges with 2 Cd and 4 V. Through its 6 Cl, V shares edges with 4 Cd and 2 V.", "The strongest bonds, judged by their lengths, form layers, and the shortest contact between those is Cl–Cl at 3.61 Å.", "Occupations of the d shells' natural orbitals, out of 1 for each spin, with U = 1 eV on V: V, majority 0.99 × 3, 0.16 × 2 and minority 0.13, 0.12, 0.03 × 3."]}, "run_times": {"relaxation_and_ground_state": ["The learned potential PET-OMat, first guess at the structure, which DFT may not use (6 atoms): 12 s on 4 vCPUs (AMD EPYC).", "r²SCAN+U+rVV10 single point, 13 runs: from 5 s (6 atoms, 72 k-points, spin-polarised, light settings) to 24 s (12 atoms, 36 k-points, spin-polarised, light settings) on 4 vCPUs, summing to 2.7 min.", "r²SCAN+U+rVV10 single point, 9 runs (spin-polarised, light settings): from 5 s (12 atoms, 36 k-points) to 14 s (24 atoms, 32 k-points) on 16 vCPUs, summing to 81 s.", "r²SCAN+U+rVV10 relaxation, 8 runs (spin-polarised): from 8 s (6 atoms, 72 k-points, 2 steps) to 50 s (24 atoms, 100 k-points, 2 steps) on 16 vCPUs, summing to 3.1 min.", "r²SCAN+U+rVV10 single point with band energies, 2 runs (24 atoms, 100 k-points, spin-polarised): 96 s (bands at 88 k-points) and 1.9 min (bands at 52 k-points) on 16 vCPUs (Intel Xeon).", "Together these used 2.3 vCPU-hours."]}}